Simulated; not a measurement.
{"step": "CH2CH* → C2H2* + H*", "face": "η₂-CuAl(001)", "about": "Part of a network of reactions for the thermal atomic layer deposition of CuAl on itself. The slab was cut from the crystal at rev-vdW-DF2's lattice (a = 12.064, b = 4.085, c = 6.914 Å), and is 11.3 Å thick, with its lowest 70% of atoms held and Al and Cu outermost. That cell is monoclinic, with β = 124.9°. In rev-vdW-DF2 it had the lowest surface energy of 43 endings of 6 low-index faces that aren't polar, each in its smallest cell, at chemical potentials midway between those of the film's equilibria with its two neighbouring solids. In rev-vdW-DF2's tests of this slab with Cl, CO and an adatom, a finer k-mesh than the energies' moved an energy of adsorption by up to 0.02 eV (1.6%), a wider cell (where the site was the same) by 0.01 eV (1.1%), and more held layers by 0.05 eV (3.6%), where the percentages are of those energies' mean size. The film is taken to be this form of the crystal, though it may grow in another, or be amorphous.", "method": "Plane-wave PAW DFT in our DFT code. rev-vdW-DF2 made the structures and vibrations, from starts that learned potentials proposed, and r²SCAN+rVV10, optB88-vdW and RPBE are single points on those structures. optB88-vdW is close kin to rev-vdW-DF2, so their agreement shows little, and RPBE has no dispersion, so it binds large fragments too weakly. A star marks what is adsorbed. Each fragment is alone in its cell on a clean face, where a film that grows is crowded and rough. Energies are electronic, with no zero-point energy unless they say so. The slab is Al60Cu55, with its lowest 80 atoms held, in a cell of 1.23 nm² by 27.5 Å, with a dipole correction. Its k-mesh is 2×2 shifted for structures and 3×3 shifted for energies, which are extrapolated from a Gaussian smearing of 0.2 eV. Each energy had a search for lower electronic states. rev-vdW-DF2's also tested for a magnet, and the other methods have spin only where it found one. Wavenumbers are with the slab held still, so by the reduced mass the stretch of a bond to one of its atoms is too low, by up to about half where that atom is much the lighter. Reactants and products are each at their lowest found, and apart, from runs that aren't among those timed here. Atoms count as bonded within 1.22 times the sum of their covalent radii plus 0.1 Å, and hollows of different stacking aren't told apart.", "search": "The learned potential PET-MAD began 18 scans and 40 guesses with the bonds half made, and refined the lowest, which it also tried at 24 other places. Another learned potential climbed from 32 copies of the lowest tops. DFT tried 4 of the lowest paths, and a lower one may exist. Moves between sites and conformers are taken to be faster than the step. One calculator jumped between all these structures, which is the likely cause of any warning on its trajectory's energy.", "known_errors": ["Against 15 barriers of small molecules on Ru, Rh, Ir and NiAl, derived from measurements (three are those of functionals that match molecular beams, one of them RPBE), the mean absolute error was 0.41 eV (46% of the mean size) in rev-vdW-DF2, 0.50 (55%) in r²SCAN+rVV10, 0.35 (39%) in optB88-vdW and 0.16 (18%) in RPBE. On average rev-vdW-DF2 put the 7 from the gas 0.56 eV (77%) too low, the 5 splittings on the surface 0.29 eV (31%) too low and the 3 recombinations 0.28 eV (22%) too high. In rev-vdW-DF2, 29 differences between them of over 0.2 eV (0.87 on average) were 58% off, and 86% had the right sign. So rev-vdW-DF2 missed our pass mark (0.2 eV and 25%, with differences under 50% off and 85% right in sign). RPBE met it. Trends between faces are barely tested. No measured case had a halogen, a precursor or a large ligand, or was on Mo or a silicide.", "A random 162 steps were searched again on PET-MAD alone, about three times as hard and from another seed. In rev-vdW-DF2 its top was over 0.1 eV lower (about 14% of a typical barrier) in 24, and that much higher in 11. Only 10 of the lower ones were converged saddles that lead to the products, and those were at most 0.5 eV lower.", "As a test of the program alone, VASP made r²SCAN+rVV10 single points on the same structures for 1099 steps of smaller fragments without spin. Its barriers differed from our DFT code's by a mean 0.004 eV (0.6% of their mean size), and by at most 0.03."], "outcome": "The top is a saddle that was converged on DFT's forces, with a negative curvature along its mode. DFT relaxations from its two sides gave the structures before and after it. Those could stop at 0.05 eV/Å, so either may be a shelf and no true minimum.", "top_above_the_reactants_eV": {"rev-vdW-DF2": 1.02, "r²SCAN+rVV10": 1.08, "optB88-vdW": 1.01, "RPBE": 1.03, "range": "0.07 eV, 7% of their mean size (0.07 eV without RPBE)"}, "reaction_energy_eV": {"rev-vdW-DF2": 0.24, "r²SCAN+rVV10": 0.21, "optB88-vdW": 0.16, "RPBE": 0.18, "range": "0.08 eV, 41% of their mean size (0.08 eV without RPBE)", "signs": "agree"}, "rates": {"about": "By transition-state theory, at kT/h over the highest in free energy of the top and the two sides, with no tunnelling, diffusion or count of equivalent paths. Where two fragments meet, a constant is per site, and is to be multiplied by both coverages. The adsorbate's atoms vibrate harmonically on a rigid slab, with imaginary modes and those under 50 cm⁻¹ raised to that, which understates the entropy of what is loosely bound.", "°C": [200, 300, 400], "forward": {"rev-vdW-DF2_zero_point_change_to_the_top_eV": -0.17, "rev-vdW-DF2_prefactor_over_the_top_at_300_°C_per_s": "1.5e+13", "log10_rate_constant_per_s": {"rev-vdW-DF2": [4.1, 5.8, 6.9], "r²SCAN+rVV10": [3.4, 5.2, 6.5], "optB88-vdW": [4.1, 5.8, 7.0], "RPBE": [4.0, 5.7, 6.9], "range": [0.7, 0.6, 0.5], "range_without_RPBE": [0.7, 0.6, 0.5]}}, "backward": {"rev-vdW-DF2_zero_point_change_to_the_top_eV": -0.06, "rev-vdW-DF2_prefactor_over_the_top_at_300_°C_per_s": "4.6e+12", "log10_rate_constant_per_s": {"rev-vdW-DF2": [5.0, 6.3, 7.3], "r²SCAN+rVV10": [4.0, 5.5, 6.6], "optB88-vdW": [4.2, 5.7, 6.8], "RPBE": [4.2, 5.7, 6.8], "range": [1.0, 0.8, 0.7], "range_without_RPBE": [1.0, 0.8, 0.7]}}}, "in_rev-vdW-DF2": {"apart": {"CH2CH*": "C to 2 Al; C to 1 Al", "C2H2*": "C to 1 Al (×2)", "H*": "H to 1 Al"}, "along_the_path": {"before": {"eV_against_the_top_on_the_structures_mesh": -0.98, "parting_C3–H4_Å": 1.1, "bonded": "C to 2 Al; C to 1 Al"}, "top": {"eV_against_the_top_on_the_structures_mesh": 0.0, "parting_C3–H4_Å": 1.55, "bonded": "C to 1 Al (×2); H to 1 Al"}, "after": {"eV_against_the_top_on_the_structures_mesh": -0.64, "parting_C3–H4_Å": 3.12, "bonded": "C to 1 Al (×2); H to 1 Al"}}, "at_the_top": {"bonds_to_the_slab_Å": {"C1–Al(s)": [1.97], "C3–Al(s)": [2.03], "H4–Al(s)": [1.79]}, "own_bonds_Å": {"C1–H2": 1.1, "C1–C3": 1.39, "C3–H5": 1.1}, "bader_charge_e": -1.76, "bader_charges_e": {"C1": -0.73, "H2": 0.01, "C3": -0.64, "H4": -0.4, "H5": 0.01}, "work_function_eV": {"clean": 4.09, "with_it": 4.35}, "largest_move_of_a_slab_atom_Å": 0.51, "wavenumbers_cm-1": "1044i 145 254 357 426 519 585 731 811 1001 1092 1195 1327 2935 2962", "structure_Å": "C1 0.00 0.00 1.95; H2 -0.49 -0.09 2.94; C3 1.38 0.15 1.91; H4 2.10 -1.15 1.48; H5 1.92 0.29 2.87; Al(s) -1.01 -0.37 0.30; Al(s) 2.11 1.00 0.23; Al(s) 2.41 -2.42 0.26"}}, "run_times": ["a search for a fragment's poses with the learned potential PET-MAD (120 atoms): 179 s on 16 vCPUs (Intel Xeon).", "a search for a step's saddles with the learned potential PET-MAD (120 atoms): 2,069 s on 16 vCPUs (Intel Xeon).", "rev-vdW-DF2 search for a saddle and its ends in our DFT code, with the learned potential PET-MAD choosing the steps, 2 runs (120 atoms): 785 to 1,089 s each on 16 vCPUs (Intel Xeon).", "rev-vdW-DF2 relaxation of a slab in our DFT code (115 atoms): 109 s on 16 vCPUs (Intel Xeon).", "rev-vdW-DF2 single point on a slab in our DFT code, with a search for lower electronic states, 3 runs (115 to 120 atoms): 61 to 696 s each on 16 vCPUs (AMD EPYC, Intel Xeon).", "r²SCAN+rVV10 single point on a slab in our DFT code, with a search for lower electronic states, 2 runs (115 to 120 atoms): 171 to 415 s each on 16 vCPUs (AMD EPYC, Intel Xeon).", "optB88-vdW single point on a slab in our DFT code, with a search for lower electronic states, 2 runs (115 to 120 atoms): 102 to 266 s each on 16 vCPUs (Intel Xeon).", "RPBE single point on a slab in our DFT code, with a search for lower electronic states, 2 runs (115 to 120 atoms): 43 to 76 s each on 16 vCPUs (AMD EPYC, Intel Xeon).", "searches for saddles and their ends with a learned potential, and not DFT (120 atoms): 19 s on one shared H100.", "rev-vdW-DF2 force constants of an adsorbate by finite differences in our DFT code (120 atoms): 1,216 s on 16 vCPUs (Intel Xeon)."]}